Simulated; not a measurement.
{"formula": "BiZr4N2S", "space_group": "P-6m2", "property": "optical response and colour of a metal", "method": {"name": "r²SCAN", "program": "dft", "known_error": "In our tests on 21 metals, its reflectance near 633 nm missed the measured one by 4 percentage points in the median, but by 19 to 28 in copper, TiN and AuAl₂, and in an earlier test by 38 in VN."}, "notes": ["The spectrum is that of independent particles, without local fields or spin–orbit coupling. The free electrons' damping isn't calculated, but taken as 0.1 eV. The transitions between bands are smeared by 0.1 eV, and their lifetimes, which would smooth peaks and dips, are left out.", "A reflectance is a flat surface's at normal incidence, and the colour is that of its mirror reflection in daylight. They and ε are means over polarisations. The film is free-standing and has that mean ε, and the sunlight is AM1.5G. The sphere is far smaller than the wavelength, and a value for a range is a mean over photon energy.", "The lowest plasmon is taken as the first energy at which ε₁ rises through zero with an ε₂ under 2, or under 5 if that zero is sharp. The strongest peak of energy loss can lie far higher. Over 8 eV ε₁ often grazes zero, so the plasmon can be many eV wide, and another zero could have counted. Its energy hasn't been tested against measurement."], "values": {"unscreened_plasma_energy_of_free_electrons_eV": 4.02, "least_unscreened_plasma_energy_over_polarisations_eV": 3.18, "polarisation_of_plasmon_and_onset": "across c", "lowest_plasmon_eV": 18.42, "interband_onset_eV": null, "reflectance_percent": {"450 nm": 52, "550 nm": 57, "633 nm": 60, "650 nm": 60}, "permittivity_at_633_nm": {"ε1": -4.5, "ε2": 22}, "interband_ε2": {"0.5 eV": 34, "0.75 eV": 49, "1 eV": 39, "1.25 eV": 36, "1.5 eV": 28, "2 eV": 21, "3 eV": 12, "5 eV": 8.0}, "plasmonic_quality_−ε1/ε2_at_633_nm": 0.21, "colour_CIELAB": {"L*": 80, "a*": 1, "b*": 5, "C*": 5}, "sunlight_absorbed_by_an_opaque_piece_percent": 41, "daylight_through_a_10_nm_film_percent": 26, "width_of_hyperbolic_range_eV": 0.0, "absorption_of_a_small_sphere_in_water_um2_per_um3": {"400 to 700 nm": 17, "700 to 1350 nm": 4.4}, "mean_interband_ε2_from_800_to_2500_nm": 38}, "structure": {"cell": {"a": 3.46, "c": 12.77}, "sites": [["Bi", "1a", 0, 0, 0], ["Zr", "2g", 0, 0, 0.3586], ["Zr", "2h", "1/3", "2/3", 0.1804], ["N", "2i", "2/3", "1/3", 0.2694], ["S", "1d", "1/3", "2/3", 0.5]], "relaxed_in": "r²SCAN", "starting_structure": "a calculated one from the Open Quantum Materials Database"}, "ground_state": {"method": "r²SCAN", "program": "dft", "energy_above_hull_meV_per_atom": 118, "magnetic_order": "none"}, "notes_on_the_results": {"notes": ["The free electrons' plasma energy is 4.02 eV (4.4 across c and 3.2 along c). The plasmon is given for light polarised across c, where the crystal conducts best. That polarisation's ε₁ first rises through zero at 0.58 eV, but with an ε₂ of 41 that is too damped to count as a plasmon. The lowest zero that is sharp, or has little loss, is the plasmon at 18.42 eV.", "Up to 8 eV, the mean ε₂ of the transitions between bands has local peaks of 50 at 0.7 eV and 8.1 at 5.2 eV. For light polarised across c, the ε₂ of the transitions between bands is already over 1 at 0.3 eV, the lowest energy that is looked at, so no onset is given. A clear window, in which it stays under 1 just above the plasmon, is looked for only where the plasmon lies under 5 eV.", "At 633 nm, by axis, ε is −9.2 + 22i across c and 5.1 + 21i along c. Depending on the polarisation, it reflects 64% across c and 51% along c, a contrast of 13 points.", "Between 0.5 and 5 eV, a small sphere of it in water absorbs with its most prominent peak at 4.12 eV, where its cross-section for each volume is 54 μm² per μm³ and ε is 0.09 + 5.8i for the polarisation that absorbs most. The sphere's plasmon needs ε₁ near −3.5 and a small ε₂.", "From 1.11 eV to 3.51 eV, ε₁ is negative for one polarisation and positive for another, and that is the widest of several such stretches. But to count as hyperbolic it has to be larger in size than ε₂ in both, and no such range is 0.05 eV wide. Within that stretch it comes nearest at 2.40 eV, where ε is −6.3 + 13i across c and 7.3 + 17i along c."]}, "run_times": {"this_property": ["r²SCAN single point with independent-particle optics (8 atoms, 676 k-points, 101 bands, k·p interpolation between the k-points): 98 s on 4 vCPUs (Intel Xeon)."]}}